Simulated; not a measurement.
{"formula": "CsCuNiF5", "space_group": "Imma", "property": "magnetic ground state among collinear orders", "method": {"name": "r²SCAN+U (U = 2.4 eV on Ni)", "program": "dft", "known_error": "On oxides and halides with a U in our tests, it told rightly whether a magnet has a net moment or is an antiferromagnet in 158 of 184, missed measured ordered moments by 0.3 μB on average, and gave an order to 10 of 11 that really have none. Its competing phases and elements may have used any of our builds. Put on one zero, their energies agreed within 0.13 meV per atom in nine of ten, but about one magnetic run in fifty ended in another state."}, "notes": ["The moments are spins alone, and a site's is that within a sphere whose radius is about 0.4 of its atom's shortest bond.", "A label such as F1 counts that element's sites, in the structure's order."], "caution": "Some of these results are doubtful; see the notes after them.", "values": {"magnetic_order": "ferrimagnetic", "kind_of_order_is_decided_in_this_method": true, "net_moment_μB_per_formula_unit": 1.0, "magnetisation_T": 0.094, "site_moments_μB": {"Cu": -0.73, "Ni": 1.74, "F1": 0.05, "F2": -0.04}, "list_of_orders": [{"order": "the ground state's order (spins opposed in none of the Cu–Cu pairs at 3.21 Å, all of the Cu–Ni pairs at 3.56 Å and none of the Ni–Ni pairs at 3.72 Å)", "energy_meV_per_magnetic_atom": -32}, {"order": "spins opposed in half of the Cu–Cu pairs at 3.21 Å, 3/4 of the Cu–Ni pairs at 3.56 Å and half of the Ni–Ni pairs at 3.72 Å", "energy_meV_per_magnetic_atom": -26}, {"order": "spins opposed in half of the Cu–Cu pairs at 3.21 Å, 3/4 of the Cu–Ni pairs at 3.56 Å and none of the Ni–Ni pairs at 3.72 Å", "energy_meV_per_magnetic_atom": -25}, {"order": "spins opposed in all of the Cu–Cu pairs at 3.21 Å, half of the Cu–Ni pairs at 3.56 Å and all of the Ni–Ni pairs at 3.72 Å", "energy_meV_per_magnetic_atom": -21}, {"order": "parallel spins", "energy_meV_per_magnetic_atom": 0}]}, "structure": {"cell": {"a": 6.419, "b": 7.439, "c": 10.349}, "sites": [["Cs", "4e", 0, 0.25, 0.6202], ["Cu", "4c", 0.25, 0.25, 0.25], ["Ni", "4a", 0, 0, 0], ["F", "4e", 0, 0.25, 0.9248], ["F", "16j", 0.2255, 0.0723, 0.1238]], "relaxed_in": "r²SCAN+U (U = 2.4 eV on Ni)", "starting_structure": "a guess, made by putting other elements into another crystal's structure, and relaxing or resizing it with learned potentials"}, "ground_state": {"method": "r²SCAN+U", "program": "dft", "energy_above_hull_meV_per_atom": 0}, "notes_on_the_results": {"notes": ["By their coarse meshes of k-points, the list's energies can be several meV off.", "Spins are parallel out to 3.21 Å, and opposed in all of the Cu–Ni pairs at 3.57 Å and in none of the Ni–Ni pairs at 3.72 Å.", "This is the lowest state found from 14 collinear starts. The list's distances and energies, per Cu or Ni atom, are from rougher runs with fewer k-points, on the structure relaxed from parallel spins. With the two compared states relaxed and with the full k-points, this state lies 34 meV per Cu or Ni atom below parallel spins. The list leaves out further states, from −21 up.", "The crystal has moments on Cu, which has no U, and in our tests on such compounds the gap in r²SCAN+U was typically a third of HSE06's."]}}